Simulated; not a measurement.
{"formula": "BaSrAsI", "space_group": "R3m", "property": "spin–orbit splittings at the band edges", "method": {"name": "r²SCAN with spin–orbit coupling", "program": "dft", "known_error": "In our tests on 11 semiconductors with no atom heavier than tellurium, r²SCAN's split-off energies were typically 5% under the measured ones (in Carrier and Wei, arXiv:cond-mat/0403409), while its gaps are usually too narrow, and its spin splittings have had only one test against measurement (Sakano et al., arXiv:1205.3005)."}, "notes": ["The bands, and so the gap, were made self-consistent with spin–orbit coupling, with no atom moved.", "Coordinates of k are in the reciprocal axes of the conventional cell.", "The remaining notes are on the crystal's structure and ground state.", "The gap in r²SCAN+rVV10 is typically 20 to 30% too narrow, by our tests."], "structure": {"cell": {"a": 4.695, "c": 24.042}, "sites": [["Ba", "3a", 0, 0, 0], ["Sr", "3a", 0, 0, 0.4684], ["As", "3a", 0, 0, 0.7383], ["I", "3a", 0, 0, 0.2295]], "relaxed_in": "r²SCAN+rVV10", "starting_structure": "a calculated one from the Open Quantum Materials Database"}, "values": {"r²SCAN_gap_without_the_coupling_eV": 1.63, "r²SCAN_gap_with_the_coupling_eV": 1.55, "valence_top_at": "Γ", "conduction_bottom_at": "zone-boundary point k = (0, 0.5, 1)", "valence_spin_splitting_meV": 0, "valence_spin_splitting_coefficient_α_eV_Å": "under 0.05", "conduction_spin_splitting_meV": 0, "conduction_spin_splitting_coefficient_α_eV_Å": 0.05}, "ground_state": {"method": "r²SCAN+rVV10", "program": "dft", "energy_above_hull_meV_per_atom": 5, "magnetic_order": "none"}, "notes_on_the_results": {"notes": ["Without the coupling, neither edge is a threefold level that lies clear of the other bands, so no split-off energy is given.", "Spins at the valence edge: the band's two branches lie within 1 meV of each other. Near Γ they have no splitting that is linear in k, or one with a coefficient under 0.05 eV Å.", "Spins at the conduction edge: the band's two branches lie within 1 meV of each other. Near the zone-boundary point k = (0, 0.5, 1) they part by 2αk, with a linear coefficient α of 0.05 eV Å along [1 0 0] and next to nothing across it. The spins keep mostly to one axis, roughly along [1 2 0]. Their component along it makes up 99% of their squared length, with each direction of k weighted by its splitting squared. The points that are equivalent to it, or nearly, have other axes, and over them all the share is 41%. Rashba's pattern makes up 59% of the spins' squared length, with the same weights."]}, "run_times": {"this_property": ["r²SCAN single point, 2 runs (4 atoms): 8 s (64 k-points) and 8 s (256 k-points) on 4 vCPUs.", "r²SCAN single point with band energies, 2 runs (4 atoms, 64 k-points): 8 s (bands at 48 k-points) and 11 s (bands at 21 k-points) on 4 vCPUs.", "r²SCAN+SOC single point with band energies (4 atoms, 64 k-points, with a search for the band edges over many further k-points): 20 s on 16 vCPUs (Intel Xeon).", "Together these used 7.7 vCPU-minutes."]}}